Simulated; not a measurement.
{"formula": "LaCo2SbN", "space_group": "Cmcm", "property": "plasma frequency and Fermi velocity", "method": {"name": "r²SCAN", "program": "The DFT code and BoltzTraP2 26.3.1", "known_error": "In our tests on 28 metals, its plasma frequencies missed the measured ones by 13% in the median and were mostly too high, most of all in the magnets Fe and FeSn, at 1.7 and 2.6 times the measured."}, "notes": ["BoltzTraP2 interpolated the bands from 357 irreducible k-points. The sums over the Fermi surface are at 300 K, without spin–orbit coupling. The plasma frequency is Drude's, unscreened. All electrons are taken to have one mean free path λ, which isn't calculated. Correlations that make electrons heavier are left out.", "These are the figures of the magnetic order that is given, and can change much with that order.", "The remaining notes are on the crystal's structure and ground state.", "r²SCAN can give a metal moments that are too large, or that the real one lacks, and can choose the wrong order.", "r²SCAN puts the magnetic metals Cr, Fe and Co too low in energy beside many of their compounds, so this crystal's energy above the hull may be too high."], "values": {"plasma_frequency_eV": 2.45, "rms_fermi_velocity_1e5_m_per_s": 2.62, "resistivity_times_mean_free_path_1e-16_ohm_m2": 24.4, "lowest_plasma_frequency_eV": 2.07, "highest_plasma_frequency_eV": 2.84, "resistivity_times_mean_free_path_along_best_axis_1e-16_ohm_m2": 20.2, "resistivity_times_mean_free_path_along_worst_axis_1e-16_ohm_m2": 28.7}, "structure": {"cell": {"a": 3.9, "b": 11.737, "c": 7.108}, "sites": [["La", "4c", 0, 0.4565, 0.25], ["Co", "8f", 0, 0.1522, 0.0528], ["Sb", "4c", 0, 0.7306, 0.25], ["N", "4a", 0, 0, 0]], "relaxed_in": "r²SCAN", "starting_structure": "a calculated one, made by putting other elements into a structure from the Materials Project or the Crystallography Open Database and relaxing it with the learned potential PET-OMat"}, "ground_state": {"method": "r²SCAN", "program": "dft", "energy_above_hull_meV_per_atom": 74, "magnetic_order": "antiferromagnetic"}, "notes_on_the_results": {"notes": ["The plasma frequency is 2.84 eV along a, 2.40 along c and 2.07 along b, with a root mean square of 2.45. On their own k-mesh, these sums have 0.54 states per eV and atom at the Fermi level.", "The resistivity times λ is 20.2 × 10⁻¹⁶ Ω m² along a, 26.1 along c and 28.7 along b, with a harmonic mean of 24.4."]}, "run_times": {"this_property": ["r²SCAN single point with band energies, 3 runs (10 atoms, 540 k-points, spin-polarised): from 22 s (bands at 124 k-points) to 40 s (bands at 320 k-points) on 16 vCPUs (AMD EPYC), summing to 86 s.", "BoltzTraP2, band interpolation and Boltzmann transport, 2 runs (10 atoms, 12 bands): 4 s (124 irreducible k-points) and 5 s (357 irreducible k-points) on 4 vCPUs (AMD EPYC).", "Together these used 24 vCPU-minutes."]}}